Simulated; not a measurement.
{"formula": "Fe5Rh6Ge", "space_group": "P2/m", "property": "magnetic ground state among collinear orders", "method": {"name": "r²SCAN", "program": "dft", "known_error": "On metals of V to Ni other than oxides and halides in our tests, it told rightly whether a magnet has a net moment or is an antiferromagnet in 82 of 96, made strong magnets' net moments 14% too large on average, and gave moments to 13 of 22 that have no magnetic order. Its competing phases and elements may have used any of our builds. Put on one zero, their energies agreed within 0.13 meV per atom in nine of ten, but about one magnetic run in fifty ended in another state."}, "notes": ["The moments are spins alone, and a site's is that within a sphere whose radius is about 0.4 of its atom's shortest bond.", "A label such as Fe1 counts that element's sites, in the structure's order.", "Moments that are too large can reverse the polarisation's sign, as they do in iron.", "r²SCAN puts the magnetic metals Cr, Fe and Co too low in energy beside many of their compounds, so one that has been made can seem unstable, most of all where that element is among its competing phases.", "In our tests r²SCAN made most magnetic metals' net moments too large, a few by over half. A weak moment can be several times too large, and even a large one may not be real."], "caution": "Some of these results are doubtful; see the notes after them.", "values": {"magnetic_order": "ferromagnetic", "kind_of_order_is_decided_in_this_method": true, "net_moment_μB_per_formula_unit": 21.21, "magnetisation_T": 1.54, "site_moments_μB": {"Fe1": 3.39, "Fe2": 3.42, "Fe3": 3.37, "Rh1": 0.8, "Rh2": 0.82}, "spin_polarisation_at_fermi_level_percent": -34, "list_of_orders": [{"order": "parallel spins", "energy_meV_per_magnetic_atom": 0}, {"order": "spins opposed in all of the Fe3–Fe3 pairs at 2.65 Å, all of the Fe2–Fe3 pairs at 2.91 Å and all of the Fe1–Fe2 pairs at 3.06 Å", "energy_meV_per_magnetic_atom": 67}, {"order": "spins opposed in none of the Fe3–Fe3 pairs at 2.65 Å, all of the Fe2–Fe3 pairs at 2.91 Å and none of the Fe1–Fe2 pairs at 3.06 Å", "energy_meV_per_magnetic_atom": 82}]}, "structure": {"cell": {"a": 4.298, "b": 5.815, "c": 6.657, "beta": 104.69}, "sites": [["Fe", "1a", 0, 0, 0], ["Fe", "2m", 0.3561, 0, 0.6562], ["Fe", "2n", 0.3565, 0.5, 0.6538], ["Rh", "2j", 0.5, 0.2504, 0], ["Rh", "4o", 0.1323, 0.2508, 0.3215], ["Ge", "1b", 0, 0.5, 0]], "relaxed_in": "r²SCAN", "starting_structure": "a calculated one from the Alexandria database"}, "ground_state": {"method": "r²SCAN", "program": "dft", "energy_above_hull_meV_per_atom": 5}, "notes_on_the_results": {"notes": ["By their coarse meshes of k-points, the list's energies can be several meV off.", "The polarisation is averaged over about 0.1 eV, and is negative since it favours the minority spin.", "This is the lowest state found from 36 collinear starts. The list's distances and energies, per Fe, are from rougher runs with fewer k-points, on the structure relaxed from parallel spins. With the two compared states relaxed and with the full k-points, the best other state lies 48 meV per Fe higher. The list leaves out further states, from +91 up.", "The best other state, which lay at +67 meV per Fe in the rougher runs, has relaxed into a structure that differs from the ground state's by a strain of up to 2.4% and shifts of up to 0.10 Å. A start with parallel spins that is relaxed from there reaches no clearly lower form.", "The ground state leaves out spin–orbit coupling, which is strong on Rh, and can change or remove the moments, and with them the order and any gap."]}}